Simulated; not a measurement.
{"formula": "C15H13Br4NO4", "space_group": "P-1", "property": "orbital make-up of the electronic states", "method": {"name": "r²SCAN+rVV10, with Löwdin's projections of the states", "program": "our DFT code", "known_error": "In our tests on 61 crystals, our DFT code and VASP agreed within 0.05 eV on a centre and 1 point on a share nine times in ten, but another choice of orbitals often changes a share by 10 to 60% of itself, and typically moves a centre by 0.1 eV, or by 0.3 for an early metal's d and 0.7 for a metal's p."}, "notes": ["Our DFT code projects the states on free atoms' orbitals, made orthogonal by Löwdin's method, and our own script averages over energy, so counts and shares are approximate.", "A shell's centre is the mean energy of the middle 80% of its filled states, over all its element's atoms, and its marks are the means around their 10% and 90% points. Its count includes its share of the bonds, so a formally empty shell has one too.", "Energies are from the valence-band top, and states are counted down to −12 eV. A shell may have gaps between its marks, so its centre is a mean and needn't be a level. Weight in a distant band can pull a mark far out, and the centre too.", "The shares of the highest filled and the lowest empty state are means over any states that are degenerate with them. Those within 0.3 eV can differ, since a flatter band nearby can outweigh that state.", "The rest of the states lies in shells that aren't named, such as most elements' outer s, or in no orbital, as between the atoms.", "These states are calculated without spin–orbit coupling, which would split Br 4p.", "The remaining notes are on the crystal's structure and ground state.", "In a crystal of molecules, the gap in r²SCAN+rVV10 was typically 35 to 45% narrower than by G₀W₀ in our tests."], "caution": "Some of these results are doubtful; see the notes after them.", "values": {"filled_shells": {"C 2p": {"electrons_per_atom": 2.6, "centre_eV": -5.36, "lower_mark_eV": -9.4, "upper_mark_eV": -1.6}, "H 1s": {"electrons_per_atom": 0.7, "centre_eV": -5.31, "lower_mark_eV": -10.3, "upper_mark_eV": -2.2}, "O 2p": {"electrons_per_atom": 4.4, "centre_eV": -4.11, "lower_mark_eV": -8.1, "upper_mark_eV": -1.1}, "N 2p": {"electrons_per_atom": 3.5, "centre_eV": -3.61, "lower_mark_eV": -9.1, "upper_mark_eV": -0.8}, "Br 4p": {"electrons_per_atom": 5.0, "centre_eV": -2.33, "lower_mark_eV": -5.5, "upper_mark_eV": -0.9}}, "shares_within_0.3_eV_of_the_valence_band_top_percent": {"C 2p": 56, "Br 4p": 33, "O 2p": 4, "N 2p": 4, "the rest": 2}, "shares_within_0.3_eV_of_the_conduction_band_bottom_percent": {"C 2p": 71, "N 2p": 11, "O 2p": 6, "Br 4p": 6, "H 1s": 1, "the rest": 5}, "shares_of_the_highest_filled_state_percent": {"C 2p": 56, "Br 4p": 33, "O 2p": 5, "N 2p": 4, "the rest": 2}, "shares_of_the_lowest_empty_state_percent": {"C 2p": 73, "N 2p": 13, "O 2p": 5, "Br 4p": 4, "H 1s": 1, "the rest": 5}}, "structure": {"cell": {"a": 8.964, "b": 9.547, "c": 11.061, "alpha": 85.38, "beta": 69.74, "gamma": 77.23}, "sites": [["C", "2i", 0.0149, 0.3676, 0.4035], ["C", "2i", 0.0668, 0.148, 0.0595], ["C", "2i", 0.1116, 0.292, 0.0227], ["C", "2i", 0.2339, 0.9269, 0.4676], ["C", "2i", 0.2472, 0.6206, 0.6017], ["C", "2i", 0.2511, 0.7618, 0.6327], ["C", "2i", 0.2634, 0.4363, 0.0729], ["C", "2i", 0.3028, 0.7235, 0.1327], ["C", "2i", 0.3394, 0.5028, 0.6414], ["C", "2i", 0.3479, 0.7794, 0.7011], ["C", "2i", 0.3664, 0.4507, 0.1498], ["C", "2i", 0.3865, 0.5867, 0.1793], ["C", "2i", 0.4402, 0.5188, 0.7113], ["C", "2i", 0.4506, 0.3292, 0.1919], ["C", "2i", 0.4455, 0.6604, 0.7407], ["H", "2i", 0.0232, 0.8628, 0.9831], ["H", "2i", -0.0148, 0.8638, 0.8362], ["H", "2i", 0.0559, 0.2667, 0.3507], ["H", "2i", 0.0441, 0.4569, 0.3374], ["H", "2i", 0.0058, 0.38, 1.049], ["H", "2i", 0.0717, 0.3628, 0.4765], ["H", "2i", 0.172, 0.0607, 0.024], ["H", "2i", 0.1392, 0.0013, 0.4409], ["H", "2i", 0.1778, 0.3004, 0.9196], ["H", "2i", 0.2877, 0.838, 0.3997], ["H", "2i", 0.2938, 0.7112, 0.0393], ["H", "2i", 0.3278, 0.9821, 0.4692], ["H", "2i", 0.4391, 0.2245, 0.1697], ["O", "2i", 0.158, 0.6059, 0.529], ["O", "2i", 0.1555, 0.8746, 0.5951], ["O", "2i", 0.2171, 0.311, 0.0927], ["O", "2i", 0.2258, 0.5281, 0.9996], ["N", "2i", 0.4753, 0.599, 0.2486], ["Br", "2i", 0.0744, 0.7733, 0.2461], ["Br", "2i", 0.3284, 0.3168, 0.6047], ["Br", "2i", 0.351, 0.9684, 0.7377], ["Br", "2i", 0.4144, 0.8799, 0.1174]], "relaxed_in": "r²SCAN+rVV10", "starting_structure": "a measured one from the Crystallography Open Database"}, "ground_state": {"method": "r²SCAN+rVV10", "program": "our DFT code", "energy_above_hull_meV_per_atom": 309, "magnetic_order": "none"}, "notes_on_the_results": {"notes": ["What a shell has below the lowest energy that is counted, as in the 2s bands of N, O and F, is left out, so its count can be short. That limit may run through a band here, so the marks and centres of H 1s may depend on it.", "The remaining notes are on the crystal's structure and ground state.", "Its volume ends 6% smaller than in the measured structure from which it began. The calculation leaves out thermal and zero-point expansion."]}, "run_times": {"this_property": ["Our DFT code, r²SCAN+rVV10 single point with density of states (74 atoms, 3×3×3 k-mesh, 252-point k-mesh for the density of states): 8.0 min on 16 vCPUs (Intel Xeon)."]}}